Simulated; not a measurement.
{"formula": "IrSi3", "space_group": "P6_3mc", "property": "the elastic constants, and the bulk, shear and Young's moduli, in a hybrid", "method": {"name": "small strains in a hybrid, starting from the crystal as relaxed in B3LYP", "program": "dft", "run_in": "B3LYP", "in_general": "The crystal is strained slightly along each independent direction, in the hybrid that relaxed it and its own magnetic order. Each cell's atoms are relaxed on a coarse k-mesh, and r²SCAN's change of stress on a fine one corrects for that, except in a magnetic or correlated insulator, or where a strain nearly closes r²SCAN's gap. The moduli are Hill's means at 0 K. The DFT code relaxes the crystal and each strained cell's atoms, and gives the stresses. Our own scripts combine them and fit the constants."}, "structure": {"cell": {"a": 4.788, "c": 6.602}, "sites": [["Ir", "2b", "1/3", "2/3", 0], ["Si", "6c", 0.1663, 0.8337, 0.3098]], "relaxed_in": "B3LYP", "starting_structure": "a calculated one from the Materials Project"}, "values": {"bulk_modulus_in_GPa": null, "shear_modulus_in_GPa": null, "Young's_modulus_in_GPa": null}, "notes_on_the_results": {"notes": ["There are no elastic constants in B3LYP. The strained cells are first relaxed in r²SCAN, from the hybrid's structure. There a strain of about 2% moves atoms by up to 0.43 Å, too far for the stresses to be taken as linear in it, and one cell gains 34 meV per atom by that. So in that functional, and at that lattice, the crystal is very soft along that motion, or unstable."]}, "run_times": {"this_calculation": ["r²SCAN relaxation in a fixed cell for the elastic constants, 5 runs (8 atoms, 1,960 k-points): from 39 s (5 steps) to 8.2 min (13 steps) on 16 vCPUs, summing to 15 min."]}}